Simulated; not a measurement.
{"formula": "C7H6O4S", "space_group": "P2_1/c", "property": "refractive index and optical absorption", "method": {"name": "r²SCAN+rVV10 by independent particles, moved to HSE06's gap, without excitons, local fields, phonons or spin–orbit coupling", "program": "dft", "known_error": "In our tests on three crystals of molecules or rare-gas atoms the refractive index was 6 to 9% too high, partly because their relaxed cells are denser than the measured ones."}, "notes": ["Local fields, which are strong in a molecule or a molecular ion, would lower the index most along its bonds, and can halve the birefringence, though they hardly changed a carbonate's.", "The onsets rest on HSE06's gap, which is too narrow in such crystals, and leave out excitons, which lower a real edge and so take back much of that error, or reverse it. In our two tests, that gap lay 0.3 and 0.4 eV above the measured edge of absorption.", "Coordinates of k are in the reciprocal axes of the conventional cell.", "The remaining notes are on the crystal's structure and ground state.", "In a crystal of molecules, the gap in r²SCAN+rVV10 was typically 35 to 45% narrower than by G₀W₀ in our tests."], "values": {"refractive_index_at_long_wavelengths": 1.81, "electronic_permittivity": 3.29, "refractive_index_at_589_nm": 1.88, "refractive_index_at_589_nm_by_polarisation": {"at 24° from c": 1.54, "along b": 1.96, "at 31° from a": 2.09}, "birefringence_at_long_wavelengths": 0.46, "birefringence_at_589_nm": 0.546, "abbe_number": 15, "onset_of_direct_absorption_at_1_per_μm_eV": 3.84, "onset_above_band_gap_eV": 0.02, "onset_of_direct_absorption_at_10_per_μm_eV": 3.92, "direct_absorption_at_589_nm_per_μm": 0, "efficiency_of_an_ideal_solar_cell_0.5_μm_thick_by_direct_absorption_percent": 0.2}, "structure": {"cell": {"a": 17.982, "b": 5.871, "c": 6.974, "beta": 97.35}, "sites": [["C", "4e", 0.0631, 0.178, 0.3111], ["C", "4e", 0.1389, 0.6116, 0.9661], ["C", "4e", 0.2119, 0.6663, 0.0743], ["C", "4e", 0.2395, 0.6172, 0.6129], ["C", "4e", 0.3128, 0.6187, 0.7106], ["C", "4e", 0.3393, 0.6629, 0.2462], ["C", "4e", 0.4104, 0.5906, 0.3532], ["H", "4e", 0.0159, 0.1491, 0.3914], ["H", "4e", 0.0558, 0.081, 0.1769], ["H", "4e", 0.0693, 0.1411, 0.7851], ["H", "4e", 0.2069, 0.0331, 0.0687], ["H", "4e", 0.3459, 0.0304, 0.2558], ["H", "4e", 0.5039, 0.6976, 0.4855], ["O", "4e", 0.0907, 0.7478, 0.417], ["O", "4e", 0.1323, 0.111, 0.4261], ["O", "4e", 0.4232, 0.1129, 0.8893], ["O", "4e", 0.4565, 0.7419, 0.9067], ["S", "4e", 0.2753, 0.0397, 0.6588]], "relaxed_in": "r²SCAN+rVV10", "starting_structure": "a measured one from the Crystallography Open Database"}, "ground_state": {"method": "r²SCAN+rVV10", "program": "dft", "energy_above_hull_meV_per_atom": 198, "magnetic_order": "none"}, "notes_on_the_results": {"notes": ["Every transition is moved up by 0.73 eV, which makes the least direct gap 3.84 eV, as in HSE06. The band gap in HSE06 is 3.82 eV, and without phonons nothing is absorbed between the two.", "The transition across r²SCAN+rVV10's least direct gap, at a point near k = (0, 0.18, 0), is weak: its Kane energy 2|p|²/m is 0.43 eV, as a mean over polarisations. That is summed over the 2 transitions within about 0.03 eV of the lowest. The first transition at that point whose mean Kane energy is 1 eV or more lies 0.28 eV higher. But absorption is strong just above that gap, so the transition across the least direct gap doesn't describe the edge.", "Some polarisation reaches 1 per μm at 3.84 eV, and at 4.00 eV all of them do, a spread of 0.16 eV. The first polarisation lies along b and the last at 41° from c, 90° apart.", "Up to 11 eV, the mean ε₂, smoothed by 0.1 eV, has peaks of 6.6 at 4.2 eV, 1.9 at 6.3 eV and 2.3 at 9.8 eV.", "The remaining notes are on the crystal's structure and ground state.", "Its volume ends 8% smaller than in the measured structure from which it began. The calculation leaves out thermal and zero-point expansion."]}, "run_times": {"this_property": ["HSE06 single point with band energies (72 atoms, 8 k-points, bands at 7 k-points): 39 s on 32 vCPUs (Intel Xeon).", "r²SCAN+rVV10 single point with independent-particle optics (72 atoms, 24 k-points, 303 bands, k·p interpolation between the k-points): 42 s on 16 vCPUs (AMD EPYC).", "r²SCAN+rVV10 single point with independent-particle optics (72 atoms, 24 k-points, 1 k-point for the optics, 101 empty bands): 43 s on 16 vCPUs (Intel Xeon).", "Together these used 43 vCPU-minutes."]}}